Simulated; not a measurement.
{"formula": "KAg2SbS4", "space_group": "I-42m", "property": "refractive index and optical absorption", "method": {"name": "r²SCAN+rVV10 by independent particles, moved to HSE06's gap, without excitons, local fields, phonons or spin–orbit coupling", "program": "dft", "known_error": "In our tests on 54 crystals with direct gaps over 1.2 eV, it missed the refractive index measured below the gap by 3% on average, while Abbe numbers were about a quarter too high, and absorption near the edge was often only half the measured."}, "notes": ["Local fields, which are strong in a molecule or a molecular ion, would lower the index most along its bonds, and can halve the birefringence. If p, d or f levels of Sb form a band edge, spin–orbit coupling mixes them, which can brighten a weak or forbidden transition, though not one that parity forbids, and can shrink the spread between polarisations.", "The onsets share the error of HSE06's gap. In our tests on 80 compounds of Cu or Ag, HSE06 missed the measured gap by 0.35 eV on average, and was usually too narrow.", "Coordinates of k are in the reciprocal axes of the conventional cell.", "The remaining notes are on the crystal's structure and ground state.", "r²SCAN+rVV10 puts Cu's and Ag's filled d levels too high, so such a compound's gap is typically 0.6 to 1.1 eV too narrow, and can close."], "structure": {"cell": {"a": 6.865, "c": 8.349}, "sites": [["K", "2a", 0, 0, 0], ["Ag", "4d", 0, 0.5, 0.25], ["Sb", "2b", 0, 0, 0.5], ["S", "8i", 0.1996, 0.1996, 0.3409]], "relaxed_in": "r²SCAN+rVV10", "starting_structure": "a measured one from the Crystallography Open Database"}, "values": {"refractive_index_at_long_wavelengths": 2.44, "electronic_permittivity": 5.95, "refractive_index_at_589_nm": 2.71, "refractive_index_at_589_nm_by_polarisation": {"across c": 2.81, "along c": 2.51}, "birefringence_at_long_wavelengths": 0.222, "birefringence_at_589_nm": 0.3, "abbe_number": null, "onset_of_direct_absorption_at_1_per_μm_eV": 2.48, "onset_above_band_gap_eV": 1.2, "onset_of_direct_absorption_at_10_per_μm_eV": 2.61, "direct_absorption_at_589_nm_per_μm": 0, "efficiency_of_an_ideal_solar_cell_0.5_μm_thick_by_direct_absorption_percent": 5.7}, "ground_state": {"method": "r²SCAN+rVV10", "program": "dft", "energy_above_hull_meV_per_atom": 8, "magnetic_order": "none"}, "notes_on_the_results": {"notes": ["Every transition is moved up by 0.73 eV, which makes the least direct gap 2.07 eV, as in HSE06. The band gap in HSE06 is 1.27 eV, and without phonons nothing is absorbed between the two.", "The transition across r²SCAN+rVV10's least direct gap, at the zone-boundary point k = (0, 0, 1), is forbidden or nearly so: its Kane energy 2|p|²/m is under 0.01 eV. The first transition at that point whose mean Kane energy is 1 eV or more lies 1.50 eV higher.", "Direct absorption that is under 1 per μm, but can still matter in a thick piece, begins at the least direct gap of 2.07 eV.", "Some polarisation reaches 1 per μm at 2.44 eV, and at 2.55 eV all of them do, a spread of 0.11 eV. By axis, it is first reached at 2.55 eV across c and 2.44 eV along c.", "Up to 9 eV, the mean ε₂, smoothed, has 7 peaks, of which the lowest in energy and the most prominent are 4.5 at 2.7 eV, 5.6 at 3.8 eV, 6.1 at 4.6 eV and 8.4 at 5.8 eV.", "The mean index rises by 0.5969 from 656 to 486 nm, for an Abbe number of 2.9, which doesn't count, since the crystal absorbs at or near those wavelengths.", "Sunlight (AM1.5G) offers 36.6 mA/cm² above the band gap of 1.27 eV, of which a film 500 nm thick on a mirror, with no reflection at its front, absorbs 6.7 by direct transitions. With only the radiative loss of a perfect absorber with that gap, a film's efficiency would be 5.7%. With so indirect a gap a real film also absorbs with a phonon's help, as silicon does, and could be far more efficient."]}, "run_times": {"this_property": ["HSE06 single point with band energies (8 atoms, 5×5×5 k-mesh, bands at 2 k-points): 32 s on 16 vCPUs (AMD EPYC).", "r²SCAN+rVV10 single point with independent-particle optics, 2 runs (8 atoms, 192 k-points): 29 s (1 k-point for the optics, 13 empty bands) and 4.2 min (37 empty bands) on 4 vCPUs (Intel Xeon).", "Together these used 27 vCPU-minutes."]}}